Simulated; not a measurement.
{"formula": "Ca2AuGa7", "space_group": "P4mm", "property": "Bader charges", "method": {"name": "r²SCAN, with Bader's analysis of the density", "program": "our DFT code", "known_error": "In our tests on over 100 crystals, our DFT code's and VASP's mean charges of an element differed by 0.01 e in the median, and by about 0.3 e at most, in perchlorates, where our DFT code's match a calculation with all the electrons."}, "notes": ["Sites are numbered by element in the order of the structure's list, and are given only where an element's atoms differ by 0.05 e or more.", "A Bader charge is not an oxidation state: in a salt it's usually smaller, and in an alloy it also counts how the atoms share the space.", "Our own script averages the atoms' charges, and gives any maximum of the density on a bond between two like atoms of a non-metal or metalloid to those atoms.", "Electrons between the atoms, as in an electride, count as an atom's unless the density has a maximum there.", "The values leave out spin–orbit coupling."], "caution": "The crystal's structure or ground state is in some doubt; see the notes after the results.", "structure": {"cell": {"a": 4.2, "c": 11.185}, "sites": [["Ca", "1a", 0, 0, 0], ["Ca", "1b", 0.5, 0.5, 0.505], ["Au", "1a", 0, 0, 0.6141], ["Ga", "1a", 0, 0, 0.3898], ["Ga", "1b", 0.5, 0.5, 0.1136], ["Ga", "1b", 0.5, 0.5, 0.8929], ["Ga", "2c", 0.5, 0, 0.2507], ["Ga", "2c", 0.5, 0, 0.7555]], "relaxed_in": "r²SCAN", "starting_structure": "a calculated one from the Materials Project"}, "values": {"mean_charges_e": {"Ca": 1.42, "Au": -1.3, "Ga": -0.22}, "charges_of_unlike_sites_e": {"Ca1": 1.39, "Ca2": 1.45, "Ga1": -0.26, "Ga2": -0.52, "Ga3": -0.58, "Ga4": -0.19, "Ga5": 0.1}, "mean_basin_volumes_Å3": {"Ca": 14.5, "Au": 27.8, "Ga": 20.1}}, "ground_state": {"method": "r²SCAN", "program": "our DFT code", "energy_above_hull_meV_per_atom": 0, "magnetic_order": "none"}, "notes_on_the_results": {"notes": ["The remaining notes are on the crystal's structure and ground state.", "Learned potentials relaxed some other structures of this formula and put them higher, and DFT didn't calculate them, so one may still be lower."]}, "run_times": {"this_property": ["Our DFT code, r²SCAN single point with Bader charges (10 atoms, 432 k-points): 36 s on 4 vCPUs (AMD EPYC)."]}}